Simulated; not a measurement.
{"formula": "BeTe", "space_group": "R-3m", "property": "one free layer's structure and bands, and the energy to peel it off the crystal", "method": {"name": "r²SCAN+rVV10, with HSE06 for the gap that is marked so", "program": "dft", "known_error": "In our tests its exfoliation energies lay within the wide scatter of measurements for three crystals and 35% under the one measurement for a fourth, the gaps of 11 monolayers were on average a fifth narrower than tunnelling spectra give on a substrate (which itself narrows them), and the ionisation energies of three dichalcogenides were within 0.15 eV of the usual values on a substrate, so that with the narrow gaps their affinities came out 0.4 to 0.6 eV too large, while wide-gap BN's ionisation energy was 1.5 eV too small. Those tests were all without HSE06."}, "notes": ["The layer's other figures leave out spin–orbit coupling.", "The shortest contact between the crystal's layers is Te–Te.", "The layer was relaxed with about 14 Å of vacuum between its images, keeping its symmetry, and wasn't tested for distortions or unstable vibrations. Its cell is converged to about 0.3% by its stress, with any steps made between relaxations in fixed cells.", "The space group and the ground state are the bulk crystal's, as are the sizes of the errors in the later notes, though their warnings about the method hold for the layer too.", "The remaining notes are on the crystal's structure and ground state.", "The gap in r²SCAN+rVV10 is typically 20 to 30% too narrow, by our tests.", "With spin–orbit coupling a gap in r²SCAN+rVV10 is usually too narrow, so it needn't be nearer the real one than the gap without."], "caution": "Some of these results are doubtful; see the notes after them.", "structure": {"free_layer": {"layer_group_in_its_standard_setting": "p-3m1", "cell": {"a": 3.949, "b": 3.949, "gamma": 120.0}, "columns": ["element", "x", "y", "height_Å"], "atoms": [["Be", 0.6667, 0.3333, -0.81], ["Be", 0.3333, 0.6667, 0.81], ["Te", 0.3333, 0.6667, -1.707], ["Te", 0.6667, 0.3333, 1.707]], "relaxed_in": "r²SCAN+rVV10"}, "bulk_crystal": {"cell": {"a": 3.949, "c": 22.663}, "sites": [["Be", "6c", 0, 0, 0.2024], ["Te", "6c", 0, 0, 0.0913]], "relaxed_in": "r²SCAN+rVV10", "starting_structure": "a calculated one from the Alexandria database"}}, "values": {"exfoliation_energy_meV_per_Å2": 10.3, "exfoliation_energy_meV_per_atom": 35, "exfoliation_energy_from_a_better_stacking_meV_per_Å2": 15.9, "layer_band_gap_eV": 2.37, "layer_gap_is_direct": false, "layer_least_direct_gap_eV": 3.15, "layer_valence_top_at": "Γ", "layer_conduction_bottom_at": "M", "layer_band_gap_hse06_eV": 2.7, "layer_band_gap_with_spin_orbit_eV": 2.06, "layer_ionisation_energy_eV": 4.99, "layer_electron_affinity_eV": 2.63, "layer_magnetic_order": "none", "layer_thickness_between_outermost_nuclei_Å": 3.41, "layer_strain_when_freed_percent": 0.0, "layer_spacing_in_the_crystal_Å": 7.55, "shortest_contact_between_layers_Å": 4.14}, "ground_state": {"method": "r²SCAN+rVV10", "program": "dft", "energy_above_hull_meV_per_atom": 127, "magnetic_order": "none"}, "notes_on_the_results": {"notes": ["By an estimate from runs of rigid layers, the crystal would gain 5.6 meV/Å² by sliding its layers to another stacking.", "Where the edges lie is less sure than the gap, since other valleys may come close.", "In HSE06, by the DFT code, at the same positions and without spin–orbit coupling, the layer's gap is 2.70 eV, indirect by 0.81 eV. The crystal's gap in HSE06 is 2.64 eV.", "In the DFT code's r²SCAN+rVV10, the layer's gap is 2.06 eV with spin–orbit coupling and 2.37 eV without.", "The remaining notes are on the crystal's structure and ground state.", "The crystal's relaxation began in space group P-3m1 with 12 atoms in the primitive cell, and ended within 0.03 Å of the higher symmetry of space group R-3m.", "The crystal lies 127 meV per atom above another structure of this formula, one from the Materials Project in space group F-43m."]}, "run_times": {"this_property": ["r²SCAN+rVV10 single point, 23 runs (4 atoms): from 5 s to 10 s (both of those: 144 k-points) on 4 vCPUs (AMD EPYC), summing to 2.8 min.", "r²SCAN+rVV10 relaxation in a fixed cell, 2 runs (4 atoms, 36 k-points, cell with vacuum): 8 s (3 steps) and 8 s (4 steps) on 4 vCPUs (AMD EPYC).", "r²SCAN+rVV10 single point with band energies, 4 runs (4 atoms, 36 k-points, cell with vacuum): from 7 s (bands at 24 k-points) to 11 s (bands at 55 k-points) on 4 vCPUs (AMD EPYC), summing to 36 s.", "HSE06 single point (4 atoms, 36 k-points, cell with vacuum): 7 s on 16 vCPUs (AMD EPYC).", "HSE06 single point with band energies (4 atoms, 100 k-points, bands at 3 k-points): 9 s on 16 vCPUs (AMD EPYC).", "r²SCAN+rVV10+SOC single point with band energies (4 atoms, 36 k-points, bands at 10 k-points, cell with vacuum): 13 s on 4 vCPUs (AMD EPYC).", "r²SCAN+rVV10+SOC single point with band energies (4 atoms, 36 k-points, with a search for the band edges over many further k-points, cell with vacuum): 7 s on 16 vCPUs (AMD EPYC).", "Together these used 22 vCPU-minutes."]}}